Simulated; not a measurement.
{"formula": "In3AlN4", "space_group": "Cm", "property": "Seebeck coefficient against doping and temperature", "of": {"carriers": "holes"}, "method": {"name": "Boltzmann equation at a constant relaxation time, on r²SCAN's bands with spin–orbit coupling", "program": "The DFT code and BoltzTraP2 26.3.1", "known_error": "In our tests on 18 doped crystals with gaps under 1 eV in r²SCAN, it missed 76 measured coefficients by 24 μV/K in the median, and nine in ten by under 100."}, "notes": ["BoltzTraP2 interpolated the bands from 277 k-points that symmetry leaves distinct, and misses further points near the edges by about 1 meV.", "Each mass is that of one parabolic band with as many holes and the same conductivity or Seebeck coefficient. Those are of the holes alone, and count the undoped crystal's own among them.", "The values without an axis are for grains of all orientations side by side. In so low a symmetry the axes are the conductivity's principal ones, which are found anew at each doping and temperature.", "While one sign of carrier conducts, the coefficient depends on how the relaxation time changes with energy, and not on its length. The second set of values has scattering in proportion to the density of states, which in doped crystals missed measurements by more, nearly always falling short, and sometimes had the wrong sign.", "Doping only moves the Fermi level in the static crystal's bands, which is crude at 10²¹ per cm³. Phonon drag and polarons are left out, and whether the crystal can be so doped or so heated isn't calculated."], "caution": "Some of these results are doubtful; see the notes after them.", "values": {"net_doping_per_cm3": [1e+18, 1e+19, 1e+20, 1e+21], "seebeck_coefficient_microvolt_per_K": {"300 K": [518, 323, 154, 91], "600 K": [665, 474, 289, 154], "900 K": [-39, 536, 369, 198]}, "seebeck_coefficient_with_scattering_by_density_of_states_microvolt_per_K": {"300 K": [438, 244, 76, 23], "600 K": [316, 358, 174, 66], "900 K": [-446, -205, 236, 111]}, "seebeck_coefficient_by_axis_microvolt_per_K": {"best conducting": {"300 K": [498, 302, 130, 78], "600 K": [634, 440, 256, 139], "900 K": [68, 519, 345, 188]}, "second": {"300 K": [583, 388, 212, 106], "600 K": [722, 531, 339, 168], "900 K": [-22, 563, 393, 204]}, "third": {"300 K": [564, 368, 190, 94], "600 K": [692, 508, 318, 164], "900 K": [-215, 533, 391, 213]}}, "conductivity_over_relaxation_time_1e18_per_ohm_m_s": {"300 K": [0.029, 0.29, 2.3, 14], "600 K": [0.019, 0.19, 1.8, 15], "900 K": [0.048, 0.16, 1.6, 14]}, "conductivity_over_relaxation_time_by_axis_1e18_per_ohm_m_s": {"best conducting": {"300 K": [0.065, 0.63, 4.7, 20], "600 K": [0.034, 0.33, 3.0, 20], "900 K": [0.06, 0.25, 2.3, 19]}, "second": {"300 K": [0.013, 0.13, 1.4, 16], "600 K": [0.015, 0.15, 1.5, 16], "900 K": [0.045, 0.15, 1.5, 15]}, "third": {"300 K": [0.0096, 0.096, 0.95, 8.0], "600 K": [0.0088, 0.087, 0.86, 8.1], "900 K": [0.041, 0.087, 0.83, 8.1]}}, "undoped_seebeck_coefficient_microvolt_per_K": {"600 K": -511, "900 K": -340}, "undoped_seebeck_coefficient_with_scattering_by_density_of_states_microvolt_per_K": {"600 K": -584, "900 K": -370}, "undoped_seebeck_coefficient_by_axis_microvolt_per_K": {"best conducting": {"600 K": -433, "900 K": -300}, "second": {"600 K": -584, "900 K": -387}, "third": {"600 K": -529, "900 K": -337}}, "undoped_conductivity_over_relaxation_time_1e18_per_ohm_m_s": {"600 K": 0.0042, "900 K": 0.087}, "undoped_conductivity_over_relaxation_time_by_axis_1e18_per_ohm_m_s": {"best conducting": {"600 K": 0.0047, "900 K": 0.094}, "second": {"600 K": 0.0041, "900 K": 0.087}, "third": {"600 K": 0.0038, "900 K": 0.081}}, "undoped_carriers_of_each_sign_per_cm3": {"600 K": 1.8e+16, "900 K": 4.2e+17}, "fermi_level_below_the_valence_band_top_eV": {"300 K": [-0.1, -0.03, 0.04, 0.16], "600 K": [-0.27, -0.15, -0.02, 0.14], "900 K": [-0.46, -0.29, -0.11, 0.1]}, "conductivity_mass_in_electron_masses": {"300 K": [0.96, 0.98, 1.2, 1.9], "600 K": [1.5, 1.5, 1.6, 1.9], "900 K": [1.8, 1.8, 1.8, 2.0]}, "seebeck_mass_in_electron_masses": {"300 K": [1.2, 1.2, 1.4, 3.2], "600 K": [2.0, 2.0, 2.2, 3.2], "900 K": [2.6, 2.7, 2.7, 3.2]}, "highest_power_factor_over_relaxation_time_1e10_W_per_m_K2_s": {"300 K": 12, "600 K": 35, "900 K": 56}, "doping_at_that_power_factor_per_cm3": {"300 K": 1e+21, "600 K": 1e+21, "900 K": 1e+21}, "seebeck_coefficient_at_that_power_factor_microvolt_per_K": {"300 K": 91, "600 K": 154, "900 K": 198}, "with_a_coefficient_of_at_least_100_microvolt_per_K": {"highest_power_factor_over_relaxation_time_1e10_W_per_m_K2_s": {"300 K": 8.1}, "doping_at_that_power_factor_per_cm3": {"300 K": 5e+20}, "seebeck_coefficient_at_that_power_factor_microvolt_per_K": {"300 K": 100}}, "gap_of_these_bands_eV": 0.74}, "structure": {"cell": {"a": 12.596, "b": 3.421, "c": 5.952, "beta": 117.86}, "sites": [["In", "2a", 0, 0, 0], ["In", "2a", 0.2424, 0, 0.9055], ["In", "2a", 0.4867, 0, 0.4897], ["Al", "2a", 0.7442, 0, 0.4169], ["N", "2a", 0.1964, 0, 0.2227], ["N", "2a", 0.4326, 0, 0.0973], ["N", "2a", 0.6818, 0, 0.6555], ["N", "2a", 0.9157, 0, 0.5901]], "relaxed_in": "r²SCAN", "starting_structure": "an ordered model of a disordered alloy, made by putting other elements into a structure from the Materials Project or the Crystallography Open Database and relaxing it with the learned potential PET-OMat"}, "ground_state": {"method": "r²SCAN", "program": "dft", "energy_above_hull_meV_per_atom": 69, "magnetic_order": "none"}, "notes_on_the_results": {"notes": ["The undoped crystal's own electrons and holes change the coefficient by 10 μV/K or more up to 10¹⁹ per cm³ at 900 K, and the second set's often at heavier doping and lower temperature too. Those values, of which some even have their sign reversed, hang on the gap, and on giving electrons and holes the same relaxation time. r²SCAN usually makes a gap too narrow. HSE06 gives these bands a gap of 1.42 eV.", "The bands have a gap of 0.74 eV, against a gap of 0.73 eV without spin–orbit coupling.", "Within 0.3 eV of their top, the valence bands have maxima at Γ (one valley), at Γ (one valley, 0.13 eV lower) and at Γ (one valley, 0.20 eV lower).", "The undoped values hang on the gap, and the coefficient above all on the assumption that electrons and holes have the same relaxation time. At 600 K they hold only for a perfect crystal, since a real one's defects can outnumber so few carriers. At 300 K the gap is too wide for the sums to give them.", "The highest power factor is sought among the dopings of 10¹⁷ to 10²¹ per cm³ that give the coefficient the carriers' own sign, and leave the Fermi level within 0.5 eV of the gap. At 300, 600 and 900 K it is still rising at one of those limits. At 300 K its coefficient is under 100 μV/K in size, so the carriers' own conduction of heat would leave a poor thermoelectric.", "The remaining notes are on the crystal's structure and ground state.", "At its size, the gap in r²SCAN is typically 20 to 40% too narrow, by our tests, and can be under half the real one."]}, "run_times": {"this_property": ["r²SCAN+SOC single point with band energies, 4 runs (8 atoms, 160 k-points): from 8 s (bands at 22 k-points) to 21 s (bands at 116 k-points) on 16 vCPUs (AMD EPYC), summing to 55 s.", "BoltzTraP2, band interpolation and Boltzmann transport (8 atoms, 12 bands, 277 irreducible k-points): 46 s on 4 vCPUs (AMD EPYC).", "BoltzTraP2, band interpolation and search for valleys (8 atoms, 12 bands, 277 irreducible k-points): 36 s on 4 vCPUs (AMD EPYC).", "Together these used 20 vCPU-minutes."]}}